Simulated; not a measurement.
{"material": "amorphous Si₄₆H₃₅N₁₉ at 1.956 g/cm³", "nominal_atomic_percent": {"H": 35.0, "N": 19.0, "Si": 46.0}, "how_its_cells_were_made": "Learned potentials (NEPs) cooled 6 melts of about 132 atoms (starting temperature 2900 to 3200 K) at 6.5 to 100 K/ps, at the stated density. Of several coolings of each, the amorphous one of lowest energy was annealed by the learned potential PET-MAD. The amorphous ones were 2 from NEP89 and 4 from the NEP fitted to PBEsol. VASP, in r²SCAN+rVV10 without spin, then relaxed each glass's atoms at 0 K. Springs hindered gas molecules from forming while it was hot. The density is an input. So fast a quench leaves far more dangling bonds than a real film has, and the composition may really crystallise or unmix.", "cell": "Number 1 of 6. One cell's values scatter about the glass's.", "atoms_in_the_cell": {"H": 47, "N": 25, "Si": 61}, "structure": {"method": "A learned potential's quench, last relaxed in r²SCAN+rVV10 by our DFT code.", "cubic_cell_side_angstrom": 12.146, "positions_angstrom": {"H": [[1.33, 5.75, 6.8], [2.75, 1.69, 1.54], [3.55, 11.78, 7.14], [6.48, 6.52, 4.79], [3.64, 11.26, 3.9], [11.12, 0.99, 3.88], [3.39, 11.97, 9.84], [4.62, 0.18, 1.61], [9.57, 6.64, 4.55], [6.72, 1.14, 0.91], [2.17, 10.48, 8.51], [11.81, 6.58, 5.58], [3.8, 2.4, 10.16], [2.45, 6.05, 4.62], [6.57, 11.14, 7.62], [9.49, 7.18, 6.62], [11.02, 9.79, 10.05], [1.73, 3.92, 4.52], [0.31, 7.94, 10.08], [2.65, 5.52, 0.19], [3.96, 4.37, 3.24], [2.99, 9.46, 6.87], [4.63, 10.62, 8.26], [4.93, 11.66, 11.47], [0.57, 3.25, 0.1], [0.92, 6.89, 2.05], [7.19, 6.61, 7.1], [0.5, 0.99, 11.49], [6.88, 10.8, 2.38], [2.18, 4.38, 2.19], [2.52, 4.32, 9.59], [10.0, 0.37, 5.9], [10.8, 8.74, 7.92], [0.19, 11.8, 9.78], [9.49, 11.06, 12.14], [3.46, 1.3, 11.9], [6.42, 5.72, 9.07], [4.83, 4.47, 11.98], [8.41, 10.26, 10.49], [1.28, 9.74, 10.25], [7.63, 11.17, 5.05], [9.33, 9.81, 6.11], [7.68, 6.86, 3.13], [6.64, 10.85, 12.05], [10.28, 5.04, 6.01], [10.43, 1.79, 1.36], [6.76, 5.75, 11.28]], "N": [[6.85, 8.81, 5.91], [3.76, 9.34, 10.28], [5.87, 8.56, 3.25], [10.15, 8.73, 1.22], [2.7, 10.93, 0.36], [11.28, 8.39, 3.82], [6.4, 8.71, 10.56], [1.72, 8.52, 4.88], [1.26, 9.5, 2.32], [4.37, 6.75, 10.85], [8.56, 9.2, 3.65], [8.15, 8.61, 8.38], [3.35, 7.61, 2.72], [4.3, 7.67, 5.47], [4.82, 9.07, 0.73], [2.33, 8.11, 0.17], [5.76, 6.46, 1.35], [12.07, 10.68, 0.1], [8.82, 6.11, 0.99], [0.14, 10.85, 4.59], [5.25, 7.85, 8.19], [9.0, 7.76, 10.88], [7.54, 8.7, 1.0], [0.8, 0.12, 2.22], [10.6, 10.83, 2.48]], "Si": [[7.18, 2.98, 10.43], [2.45, 2.82, 9.71], [1.84, 6.83, 7.69], [7.34, 0.24, 7.88], [8.94, 7.79, 0.46], [9.54, 2.55, 0.41], [3.48, 10.65, 9.18], [7.18, 3.91, 7.01], [11.25, 5.26, 10.7], [8.13, 9.78, 5.25], [6.33, 9.42, 12.13], [3.23, 0.47, 4.39], [9.33, 1.99, 10.23], [11.04, 6.75, 4.33], [1.87, 1.41, 2.7], [2.69, 6.67, 11.39], [5.42, 5.82, 11.9], [11.67, 11.87, 3.34], [1.21, 10.87, 1.25], [10.83, 0.39, 7.15], [0.07, 10.52, 10.53], [7.24, 9.37, 2.57], [4.96, 1.86, 5.07], [0.93, 6.61, 9.89], [9.66, 7.78, 7.95], [5.88, 7.88, 4.82], [0.61, 2.39, 11.02], [4.19, 2.83, 7.08], [1.25, 3.68, 3.12], [10.58, 3.76, 5.28], [2.97, 7.42, 4.41], [5.1, 3.99, 4.11], [7.12, 1.46, 5.91], [7.37, 5.96, 2.02], [10.12, 4.88, 0.85], [6.85, 8.01, 7.45], [9.47, 6.42, 9.83], [6.04, 2.12, 8.45], [8.33, 3.17, 4.95], [7.09, 3.82, 2.9], [3.37, 9.42, 11.97], [10.11, 9.21, 2.91], [4.9, 7.87, 2.0], [2.32, 0.2, 6.52], [11.76, 2.63, 7.17], [1.96, 2.26, 7.48], [0.4, 11.03, 6.33], [10.54, 10.4, 0.8], [11.15, 3.23, 9.49], [11.3, 4.72, 3.09], [9.38, 12.13, 8.98], [0.59, 9.33, 3.9], [3.94, 0.02, 0.3], [8.01, 8.91, 10.05], [5.11, 4.82, 6.35], [1.9, 7.97, 1.81], [7.26, 2.54, 0.81], [1.63, 8.95, 6.59], [7.67, 4.92, 9.21], [4.21, 6.91, 7.09], [4.94, 8.11, 9.89]]}}, "density": {"method": "It's an input.", "g_per_cm3": 1.96}, "pressure": {"method": "The static pressure at that density, in r²SCAN+rVV10 by our DFT code.", "known_error": "It was within 1.5 GPa of VASP's in 19 films. It depends on the quench, and isn't a prediction of a deposited film's stress.", "gpa": 0.0}, "thermal_conductivity": {"method": "Calculated by the harmonic theory of Allen and Feldman, in r²SCAN+rVV10 without spin, by our plane-wave PAW DFT code. That relaxed the cell's atoms again at its volume, to 0.003 eV/Å, and found its force constants by perturbation theory, at 500 eV and the k-point (¼, ¼, ¼). They were interpolated to 4×4×4 wavevectors, with the long-ranged forces of the Born charges. A mode's diffusivity sums its couplings to the others by the heat flux, and we gave that sum's delta function a Gaussian's standard deviation of 1.4 meV, which is four spacings of the lower half of the modes. The modes have Bose–Einstein statistics, and the structure is frozen at every temperature. Anharmonicity, the long free paths of sound waves, any electrons' heat and a film's interfaces are left out.", "known_error": "It failed its check, and can read far too low. For 17 films of silicon nitride, silicon and carbon at room temperature, it gave a median 0.7 of the measured value, and 0.4 to 1.0 for eight in ten. It told them apart no better than one constant does. Hydrogenated silicon came out at a third of the measured value, and a bulk diamond-like carbon at under a tenth. Three carbon films read 0.8 to 1.5 at room temperature, and 0.4 to 0.9 at 100 K.", "at_300_k_w_per_m_k": 0.536, "along_x_y_and_z_at_300_k_w_per_m_k": [0.589, 0.324, 0.695], "by_temperature_w_per_m_k": {"100 K": 0.287, "150 K": 0.387, "200 K": 0.453, "250 K": 0.501, "300 K": 0.536, "400 K": 0.583, "500 K": 0.611, "600 K": 0.629}}, "dielectric_response": {"method": "Perturbation theory in r²SCAN+rVV10 by our DFT code, on a shifted 2×2×2 mesh, with the ions' part from the harmonic modes at Γ. One soft mode can dominate that part in a cell.", "known_error": "These weren't checked against measurements, and defect levels in a quenched cell's gap can inflate them. In 16 cells the electronic constant was a median 7% above that of a method in VASP, and the static one 11%.", "electronic_dielectric_constant": 6.36, "static_dielectric_constant": 8.28, "mean_born_charges_e": {"H": -0.5, "N": -2.66, "Si": 1.48}}, "run_times": ["r²SCAN+rVV10 relaxation, perturbation theory with a field and Allen–Feldman sums in our DFT code (133 atoms): 1,999 s on 16 vCPUs (AMD EPYC)."]}